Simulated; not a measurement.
{"formula": "BaGeB2S6", "space_group": "P1", "property": "spin–orbit splittings at the band edges", "method": {"name": "r²SCAN with spin–orbit coupling", "program": "dft", "known_error": "In our tests on 11 semiconductors with no atom heavier than tellurium, r²SCAN's split-off energies were typically 5% under the measured ones (in Carrier and Wei, arXiv:cond-mat/0403409), while its gaps are usually too narrow, and its spin splittings have had only one test against measurement (Sakano et al., arXiv:1205.3005)."}, "notes": ["The bands, and so the gap, were made self-consistent with spin–orbit coupling, with no atom moved.", "Coordinates of k are in the reciprocal axes of the conventional cell.", "The remaining notes are on the crystal's structure and ground state.", "The gap in r²SCAN is typically 20 to 30% too narrow, by our tests."], "structure": {"cell": {"a": 5.808, "b": 5.972, "c": 6.098, "alpha": 103.01, "beta": 98.23, "gamma": 100.74}, "sites": [["Ba", "1a", 0, 0, 0], ["Ge", "1a", 0.5357, 0.7843, 0.3986], ["B", "1a", 0.3787, 0.5214, 0.799], ["B", "1a", 0.8047, 0.3826, 0.5618], ["S", "1a", 0.108, 0.2837, 0.5994], ["S", "1a", 0.2628, 0.562, 0.0903], ["S", "1a", 0.4233, 0.8278, 0.7372], ["S", "1a", 0.6011, 0.1292, 0.3068], ["S", "1a", 0.6758, 0.4229, 0.8352], ["S", "1a", 0.8702, 0.6635, 0.451]], "relaxed_in": "r²SCAN", "starting_structure": "a guess, made by putting other elements into another crystal's structure, and relaxing or resizing it with learned potentials"}, "values": {"r²SCAN_gap_without_the_coupling_eV": 2.89, "r²SCAN_gap_with_the_coupling_eV": 2.88, "valence_top_at": "near k = (0.28, 0.21, 0.28)", "conduction_bottom_at": "near k = (0.21, −0.39, 0.38)", "valence_spin_splitting_meV": 11, "conduction_spin_splitting_meV": 5}, "ground_state": {"method": "r²SCAN", "program": "dft", "energy_above_hull_meV_per_atom": 0, "magnetic_order": "none"}, "notes_on_the_results": {"notes": ["Without the coupling, neither edge is a threefold level that lies clear of the other bands, so no split-off energy is given.", "Spins at the valence edge: the band's two branches lie 11 meV apart, with their spins along [3 −1 2]. The edge is a valley away from the k-points at which time reversal makes them meet, so it has no linear coefficient. Of such points the band comes nearest to the edge at Γ, 26 meV lower, near which its branches part by 2αk, with α of 0.10 eV Å roughly along [1 3 −1], 0.06 roughly along [3 0 1], and next to nothing at right angles to both.", "Spins at the conduction edge: the band's two branches lie 4.6 meV apart. The edge is a valley away from the k-points at which time reversal makes them meet, so it has no linear coefficient."]}, "run_times": {"this_property": ["r²SCAN+SOC single point with band energies (10 atoms, 48 k-points, with a search for the band edges over many further k-points): 30 s on 16 vCPUs (AMD EPYC)."]}}